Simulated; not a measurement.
{"formula": "RbFe2S3", "space_group": "Cmcm", "property": "effective masses", "method": {"name": "r²SCAN without spin–orbit coupling or phonons, as the bare bands' conductivity masses, averaged over each edge's carriers at 300 K", "program": "The DFT code and BoltzTraP2 26.3.1", "known_error": "We have no test on magnets or on bands as narrow as its electrons' and holes', whose masses depend strongly on the functional, and whose real carriers often hop as small polarons."}, "notes": ["A carrier's mass is the harmonic mean over directions.", "The distance to the next band is the least at one k-point, among the states within 0.1 eV of the edge.", "The masses are averaged over magnetic domains.", "The moments are held in their order, which a real crystal may have lost at 300 K. Another order, even of nearly the same energy, can halve or double a heavy mass.", "The remaining notes are on the crystal's structure and ground state.", "r²SCAN can choose the wrong magnetic order, or give one to a crystal that really has none."], "caution": "Some of these results are doubtful; see the notes after them.", "structure": {"cell": {"a": 9.218, "b": 11.472, "c": 5.496}, "sites": [["Rb", "4c", 0, 0.1707, 0.25], ["Fe", "8e", 0.3553, 0, 0], ["S", "4c", 0, 0.6134, 0.25], ["S", "8g", 0.2257, 0.8911, 0.25]], "relaxed_in": "r²SCAN", "starting_structure": "a measured one from the Crystallography Open Database"}, "values": {"electron_mass_mₑ": 19, "electron_masses_by_direction_mₑ": {"along c": 14, "along a": 21, "along b": 30}, "electron_density_of_states_mass_mₑ": 14, "effective_density_of_conduction_states_at_300_K_per_cm3": 1.2e+21, "distance_to_the_next_conduction_band_of_its_spin_eV": 0.0, "hole_mass_mₑ": 6.3, "hole_masses_by_direction_mₑ": {"along c": 2.9, "along a": 15, "along b": 16}, "hole_density_of_states_mass_mₑ": 8.1, "effective_density_of_valence_states_at_300_K_per_cm3": 5.7e+20, "distance_to_the_next_valence_band_of_its_spin_eV": 0.0}, "ground_state": {"method": "r²SCAN", "program": "dft", "energy_above_hull_meV_per_atom": 0, "magnetic_order": "antiferromagnetic"}, "notes_on_the_results": {"notes": ["The gap of these bands, 1.38 eV, is well under HSE06's, 2.43, but HSE06 can overstate the gaps of such compounds, so either may be the nearer.", "The magnetic cell is twice as large as the crystal's primitive cell. That folds the bands, so the next band can be the same one, brought from another wavevector.", "The remaining notes are on the crystal's structure and ground state.", "Without a U, the gap in r²SCAN of a compound with moments on an open d shell can be several times too narrow."]}, "run_times": {"this_property": ["r²SCAN single point with band energies, 6 runs (24 atoms, 64 k-points, spin-polarised): from 18 s (bands at 1 k-point) to 1.8 min (bands at 320 k-points) on 16 vCPUs (AMD EPYC), summing to 6.1 min.", "BoltzTraP2, band interpolation and Boltzmann transport (24 atoms, 36 bands, 436 irreducible k-points): 8 s on 4 vCPUs (Intel Xeon).", "Together these used 98 vCPU-minutes."]}}